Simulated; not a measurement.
{"material": "amorphous Ge₂₅Te₃₈Se₃₇", "family": "selector and phase-change alloys", "design": {"base": "Te", "second": "Ge", "second_percent": 25, "third": "Se", "third_percent": 37, "fourth": null, "fourth_percent": 0}, "nominal_atomic_percent": {"Ge": 25.0, "Se": 37.0, "Te": 38.0}, "method": "One cell of this glass, which learned potentials quenched from the melt and DFT then relaxed. One cell's values scatter about the glass's. The melts were cooled under a load, which was chosen to bring six trial glasses near their measured densities. So fast a quench leaves more disorder than a real glass has, and the composition may really crystallise or unmix. VASP then calculated the cells in r²SCAN+rVV10 at one k-point, without spin. A cell counts as relaxed if no force is over 0.15 eV/Å. A learned potential proposes how the ions follow a strain or a field, and directions in which it slides are pinned. That can leave one cell's modulus a fifth too high. The moduli are Voigt's averages, an upper bound. Neighbours are counted within 0.4 Å of the sum of their covalent radii but not across four-membered rings, and their means are over the atoms. The mean bond length averages each kind of bond's median. The formation energy is from the elements' crystals and molecules, whose runs had their own cutoff and k-meshes, with no correction. The electrons' responses are plain r²SCAN's. The spectrum is of independent electrons on a finer mesh, with the empty bands raised by HSE06's shift. Tauc's line is fitted where α is 100,000 to 400,000 per cm. The index is at 1550 nm, from that spectrum alone. The index leaves out the defects' absorption, below the Tauc gap or under 0.25 eV in r²SCAN. A nearly gapless cell's index can be a fifth from the others'.", "check_against_measurements": {"summary": "Against measurements on chalcogenide films and glasses, this method's mean error, and its root-mean-square error in a change, were: density 3% low and 4% (32 cases, and 1 with no value); Young's modulus 14% low and 20% (32 cases); index 7% high and 11% (18 cases); dielectric constant κ 4% high and 24% (8 cases, and 2 with no value); Tauc gap 22% low and 29% (27 cases). Over amorphous materials of all sorts, they were 1% high and 2% for 50 bond lengths, and 1% high and 13% for 53 coordination numbers. Between like materials the Tauc gap did no better than predicting no change. There were too few cases to judge dielectric constant κ. No formation energy or thermal conductivity was compared.", "properties": {"density": {"bar": "met", "least_change_taken_as_resolved": "10%"}, "Young's modulus": {"bar": "missed, with an error in a change of 20%, against a bar of 13% and 44% for predicting no change", "least_change_taken_as_resolved": "22%"}, "refractive index": {"bar": "missed, with an error in a change of 11%, against a bar of 3.5% and 22% for predicting no change", "least_change_taken_as_resolved": "13%"}, "mean bond length": {"bar": "missed, with an error in a change of 2.7% among films, against a bar of 2% and 22% for predicting no change", "least_change_taken_as_resolved": "4%"}, "mean coordination number": {"bar": "missed, with an error in a change of 13% (15% among films), against a bar of 10% and 69% for predicting no change", "least_change_taken_as_resolved": "17%"}}, "failed": {"Tauc gap, between like materials": "an error in a change of 29%, against a bar of 9% and 24% for predicting no change"}}, "atoms_in_the_cell": {"Ge": 25, "Se": 37, "Te": 38}, "density_g_per_cm3": 4.845, "youngs_modulus_gpa": 17.334, "mean_coordination": 2.52, "mean_bond_length_angstrom": 2.521, "formation_energy_ev_per_atom": -0.073, "static_dielectric_constant": 14.364, "refractive_index": 3.307, "tauc_gap_ev": 0.916, "bulk_modulus_gpa": 12.737, "shear_modulus_gpa": 6.807, "electronic_dielectric_constant": 9.684, "hse06_gap_between_levels_at_gamma_ev": 0.873, "failures": [], "structure_from_the_learned_potential": {"cubic_cell_side_angstrom": 14.704, "positions_angstrom": {"Ge": [[7.1, 1.771, 0.598], [6.207, 14.015, 9.056], [4.59, 10.895, 9.577], [12.874, 11.176, 1.195], [10.637, 2.75, 0.533], [1.281, 2.937, 5.99], [0.549, 8.381, 1.018], [0.8, 11.129, 13.265], [10.155, 8.58, 7.357], [9.202, 11.793, 8.274], [2.056, 14.042, 6.073], [10.37, 8.021, 12.661], [3.175, 7.51, 9.0], [6.305, 1.659, 11.728], [4.817, 0.486, 3.23], [9.242, 2.995, 11.796], [1.784, 2.187, 2.358], [3.209, 5.961, 0.702], [1.514, 7.559, 12.312], [11.422, 6.364, 10.223], [9.598, 9.461, 0.63], [12.519, 2.632, 10.351], [13.982, 3.929, 1.18], [1.086, 1.415, 9.17], [11.713, 4.448, 3.758]], "Se": [[11.069, 6.412, 7.847], [2.51, 6.605, 6.861], [12.293, 8.323, 11.272], [10.566, 11.383, 1.669], [13.52, 1.536, 8.492], [10.865, 2.413, 2.856], [2.644, 3.581, 4.083], [5.21, 1.699, 13.866], [13.849, 13.103, 2.102], [13.8, 5.411, 2.993], [13.193, 4.89, 10.793], [4.659, 0.516, 10.406], [8.452, 3.7, 0.16], [2.59, 2.848, 7.996], [5.059, 12.39, 7.759], [2.903, 9.799, 8.373], [5.99, 2.47, 2.644], [1.462, 6.36, 10.249], [1.892, 10.228, 0.449], [8.363, 0.622, 11.963], [3.622, 6.981, 13.269], [13.353, 9.072, 2.23], [12.202, 4.312, 14.347], [10.357, 2.695, 9.534], [5.277, 7.002, 9.875], [0.284, 0.815, 5.445], [14.502, 7.032, 13.888], [14.16, 1.749, 2.118], [1.241, 2.17, 11.413], [9.057, 9.958, 13.057], [13.144, 11.307, 13.545], [2.827, 0.098, 1.972], [9.336, 6.291, 11.383], [1.132, 9.701, 11.402], [10.253, 9.939, 9.318], [6.989, 3.757, 10.935], [10.807, 7.452, 0.215]], "Te": [[13.849, 8.492, 5.59], [13.364, 12.605, 4.555], [8.342, 11.189, 5.859], [13.678, 1.253, 12.33], [8.563, 14.293, 0.904], [1.573, 11.682, 4.986], [1.785, 3.76, 0.13], [7.714, 9.14, 2.391], [4.208, 10.646, 4.462], [13.778, 12.681, 10.298], [11.16, 13.212, 10.935], [4.499, 11.615, 1.927], [8.112, 0.964, 5.337], [4.391, 11.585, 12.118], [6.553, 13.247, 2.853], [2.125, 7.214, 2.679], [8.057, 5.0, 4.553], [14.282, 4.822, 6.606], [7.691, 8.531, 6.532], [8.083, 5.039, 7.352], [14.212, 8.85, 8.265], [6.536, 9.337, 10.213], [5.713, 5.552, 1.223], [10.328, 13.931, 5.088], [11.413, 9.885, 5.421], [1.951, 13.72, 8.688], [7.575, 1.307, 7.983], [5.867, 8.277, 0.581], [13.187, 11.467, 7.901], [7.741, 12.334, 10.401], [4.422, 0.409, 5.785], [4.679, 6.355, 5.554], [10.141, 6.517, 3.721], [10.848, 13.806, 8.034], [11.063, 0.458, 14.218], [12.088, 3.312, 6.058], [2.261, 13.225, 12.676], [5.596, 3.984, 6.71]]}}, "structure_relaxed_by_dft": {"cubic_cell_side_angstrom": 14.866, "positions_angstrom": {"Ge": [[7.281, 1.667, 0.475], [6.368, 14.139, 9.274], [4.543, 11.129, 9.85], [12.926, 11.67, 1.289], [10.804, 2.815, 0.49], [1.424, 3.061, 5.869], [0.673, 9.089, 1.121], [0.657, 11.664, 13.378], [10.109, 8.373, 7.637], [9.054, 11.546, 8.55], [2.138, 14.34, 6.081], [10.867, 8.014, 12.885], [3.144, 7.72, 9.327], [6.468, 1.816, 11.796], [4.848, 0.117, 3.042], [9.465, 2.999, 11.947], [1.973, 2.437, 2.226], [3.259, 6.513, 0.677], [1.568, 8.135, 12.658], [11.731, 6.283, 10.415], [9.93, 9.539, 0.593], [12.691, 2.655, 10.248], [14.166, 4.155, 1.04], [1.017, 1.508, 9.054], [11.853, 4.594, 3.633]], "Se": [[11.247, 6.317, 8.073], [2.394, 6.755, 7.233], [12.683, 8.264, 11.358], [10.584, 11.522, 1.712], [13.624, 1.595, 8.323], [11.264, 2.445, 2.763], [2.864, 3.786, 4.018], [5.377, 1.67, 13.934], [13.401, 13.756, 2.329], [13.832, 5.697, 2.781], [13.576, 4.818, 10.754], [4.844, 0.725, 10.401], [8.573, 3.674, 0.164], [2.634, 2.889, 7.939], [5.078, 12.61, 8.014], [2.783, 10.018, 8.735], [6.278, 1.994, 2.649], [1.475, 6.707, 10.748], [1.845, 11.029, 0.444], [8.477, 0.651, 11.787], [3.719, 7.935, 13.684], [13.77, 9.795, 2.518], [12.391, 4.266, 14.283], [10.489, 2.914, 9.601], [5.259, 7.152, 10.071], [0.427, 0.967, 5.286], [14.743, 7.615, 14.267], [14.524, 1.982, 1.929], [1.111, 2.28, 11.32], [9.396, 9.871, 13.159], [13.159, 11.883, 13.787], [2.827, 0.261, 1.772], [9.769, 6.204, 11.793], [0.904, 10.137, 11.59], [10.166, 9.742, 9.592], [7.201, 3.971, 11.238], [11.432, 7.722, 0.325]], "Te": [[13.541, 8.2, 5.646], [12.89, 13.169, 4.754], [7.924, 10.783, 6.314], [13.812, 1.124, 12.116], [8.811, 14.418, 0.677], [1.388, 12.121, 4.933], [1.827, 4.261, 0.059], [7.737, 9.101, 1.883], [3.654, 10.63, 5.318], [14.03, 12.894, 10.158], [11.356, 13.352, 10.932], [4.467, 10.697, 2.708], [8.361, 0.649, 5.411], [4.295, 11.998, 12.322], [6.238, 12.837, 2.488], [2.241, 7.76, 2.719], [8.207, 4.6, 4.651], [14.563, 4.906, 6.497], [7.641, 7.985, 6.941], [8.236, 4.923, 7.478], [14.459, 8.668, 8.203], [6.479, 9.539, 10.455], [5.593, 5.491, 1.292], [10.061, 13.261, 5.023], [11.216, 9.748, 5.679], [1.978, 14.001, 8.708], [8.158, 0.895, 8.131], [7.013, 7.331, 14.743], [13.222, 11.32, 8.002], [7.775, 12.389, 10.718], [4.565, 0.323, 5.623], [4.511, 5.954, 6.034], [9.926, 6.328, 3.493], [10.879, 13.454, 8.137], [11.094, 0.494, 14.284], [12.325, 3.477, 5.918], [2.155, 13.699, 12.635], [5.757, 3.727, 7.207]]}}, "run_times": ["melt and quench on a learned NEP in LAMMPS, and an anneal on PET-MAD-S 1.6, 6 runs (100 atoms): 906 to 1,123 s each on 4 vCPUs (AMD EPYC).", "r²SCAN+rVV10 relaxation in VASP, 6 runs (100 atoms): 674 to 3,241 s each on 16 vCPUs (AMD EPYC, Intel Xeon).", "r²SCAN response to a field in VASP, 2 runs (100 atoms): 2,198 to 3,777 s each on 16 vCPUs (AMD EPYC, Intel Xeon).", "r²SCAN+rVV10 force constants in VASP, 2 runs (100 atoms): 802 to 877 s each on 16 vCPUs (AMD EPYC, Intel Xeon).", "r²SCAN+rVV10 elastic constants in VASP, 6 runs (100 atoms): 788 to 1,687 s each on 16 vCPUs (AMD EPYC, Intel Xeon).", "HSE06 levels in VASP, 4 runs (100 atoms): 249 to 270 s each on 16 vCPUs (AMD EPYC, Intel Xeon).", "r²SCAN optical spectrum in VASP, 4 runs (100 atoms): 708 to 762 s each on 16 vCPUs (AMD EPYC, Intel Xeon).", "r²SCAN response to a field in VASP, with no result, 2 runs: 8,082 to 12,238 s each on 16 vCPUs (AMD EPYC)."]}